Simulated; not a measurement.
{"formula": "Hg5O4Cl2", "space_group": "Ibam", "property": "orbital make-up of the electronic states", "method": {"name": "r²SCAN, with Löwdin's projections of the states", "program": "our DFT code", "known_error": "In our tests on 61 crystals, our DFT code and VASP agreed within 0.05 eV on a centre and 1 point on a share nine times in ten, but another choice of orbitals often changes a share by 10 to 60% of itself, and typically moves a centre by 0.1 eV, or by 0.3 for an early metal's d and 0.7 for a metal's p."}, "notes": ["Our DFT code projects the states on free atoms' orbitals, made orthogonal by Löwdin's method, and our own script averages over energy, so counts and shares are approximate.", "A shell's centre is the mean energy of the middle 80% of its filled states, over all its element's atoms, and its marks are the means around their 10% and 90% points. Its count includes its share of the bonds, so a formally empty shell has one too.", "What a shell has below the lowest energy that is counted, as in the 2s bands of N, O and F, is left out, so its count can be short.", "Energies are from the valence-band top, and states are counted down to −12 eV, or −17 for Hg 5d. A shell may have gaps between its marks, so its centre is a mean and needn't be a level. Weight in a distant band can pull a mark far out, and the centre too.", "The shares of the highest filled and the lowest empty state are means over any states that are degenerate with them. Those within 0.3 eV can differ, since a flatter band nearby can outweigh that state.", "These states are calculated without spin–orbit coupling, which would split Hg 5d."], "caution": "Some of these results are doubtful; see the notes after them.", "structure": {"cell": {"a": 6.153, "b": 11.782, "c": 11.668}, "sites": [["Hg", "4a", 0, 0, 0.25], ["Hg", "8g", 0, 0.3431, 0.25], ["Hg", "8j", 0.2135, 0.1418, 0], ["O", "16k", 0.2003, 0.1458, 0.1767], ["Cl", "8j", 0.2307, 0.3933, 0]], "relaxed_in": "r²SCAN", "starting_structure": "a measured one from the Crystallography Open Database"}, "values": {"filled_shells": {"Hg 5d": {"electrons_per_atom": 9.8, "centre_eV": -5.38, "lower_mark_eV": -6.6, "upper_mark_eV": -3.4}, "O 2p": {"electrons_per_atom": 5.1, "centre_eV": -2.85, "lower_mark_eV": -6.8, "upper_mark_eV": -0.6}, "Cl 3p": {"electrons_per_atom": 5.7, "centre_eV": -1.77, "lower_mark_eV": -4.1, "upper_mark_eV": -0.6}}, "shares_within_0.3_eV_of_the_valence_band_top_percent": {"O 2p": 40, "Cl 3p": 35, "Hg 5d": 19, "the rest": 6}, "shares_within_0.3_eV_of_the_conduction_band_bottom_percent": {"O 2p": 19, "Hg 5d": 12, "Cl 3p": 4, "the rest": 66}, "shares_of_the_highest_filled_state_percent": {"Cl 3p": 39, "O 2p": 35, "Hg 5d": 20, "the rest": 6}, "shares_of_the_lowest_empty_state_percent": {"O 2p": 16, "Hg 5d": 13, "Cl 3p": 2, "the rest": 69}}, "ground_state": {"method": "r²SCAN", "program": "our DFT code", "energy_above_hull_meV_per_atom": 0, "magnetic_order": "none"}, "notes_on_the_results": {"notes": ["The rest of the states lies in shells that aren't named, such as most elements' outer s, or in no orbital, as between the atoms. At the conduction-band bottom it is so large that the named shells are a poor description. Most metals' empty p shells aren't projected on, so their neighbours' counts and shares take in part of that weight.", "The remaining notes are on the crystal's structure and ground state.", "At its size, the gap in r²SCAN is typically 20 to 40% too narrow, by our tests, and can be under half the real one."]}, "run_times": {"this_property": ["Our DFT code, r²SCAN single point with density of states (22 atoms, 6×6×6 k-mesh, 10×10×10 k-mesh for the density of states): 92 s on 16 vCPUs (AMD EPYC)."]}}